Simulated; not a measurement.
{"material": "amorphous Nb₆₅La₁₈Bi₁₂Si₅ oxide", "nominal_atomic_percent": {"Bi": 3.78, "La": 5.67, "Nb": 20.47, "O": 68.5, "Si": 1.57}, "how_its_cells_were_made": "The learned potential PET-MAD-S 1.6 cooled 6 melts of about 100 atoms (starting temperature 3500 to 4100 K) at 78 to 90 K/ps, with its pressure corrected to DFT's, to 45% of their starting temperature, and then to 300 K in a few ps. VASP, in r²SCAN+rVV10 without spin, then relaxed each glass's atoms and volume at 0 K. Springs kept the hot anions from pairing. So fast a quench leaves more disorder than a real glass has, and the composition may really crystallise or unmix.", "cell": "Number 5 of 6. One cell's values scatter about the glass's.", "atoms_in_the_cell": {"Bi": 4, "La": 5, "Nb": 21, "O": 70, "Si": 2}, "structure": {"method": "A learned potential's quench, last relaxed in r²SCAN+rVV10 by our DFT code.", "cubic_cell_side_angstrom": 11.343, "positions_angstrom": {"Bi": [[6.36, 5.12, 6.02], [3.48, 10.38, 7.68], [4.06, 10.83, 3.77], [8.85, 6.76, 0.42]], "La": [[9.71, 10.68, 7.81], [2.96, 5.24, 8.36], [6.14, 1.36, 8.12], [11.28, 1.14, 4.03], [6.43, 8.51, 2.66]], "Nb": [[6.25, 4.61, 9.39], [0.9, 8.91, 9.67], [7.79, 2.79, 4.25], [2.18, 1.11, 9.97], [0.82, 8.65, 5.8], [1.36, 4.41, 0.38], [7.99, 10.95, 4.82], [4.1, 7.41, 5.17], [6.63, 9.56, 10.26], [5.25, 0.94, 0.89], [6.68, 9.23, 6.93], [3.22, 2.37, 5.8], [0.23, 2.88, 7.8], [1.12, 10.31, 1.34], [10.24, 8.82, 3.24], [6.84, 4.56, 1.63], [2.44, 7.29, 2.39], [4.16, 3.47, 2.6], [9.77, 3.25, 1.48], [4.28, 7.6, 10.51], [8.89, 7.15, 5.58]], "O": [[4.04, 8.63, 3.31], [9.48, 0.51, 5.5], [4.7, 5.69, 9.96], [3.71, 3.66, 4.5], [0.76, 1.19, 8.53], [6.46, 4.01, 3.69], [10.83, 4.49, 0.26], [7.34, 2.91, 9.49], [5.06, 3.67, 8.25], [0.02, 2.47, 1.96], [8.61, 7.75, 3.76], [7.38, 2.92, 6.04], [3.04, 7.85, 9.15], [0.42, 4.84, 8.12], [7.62, 9.02, 0.36], [4.44, 1.59, 2.81], [9.91, 2.93, 8.74], [7.78, 9.35, 8.66], [4.77, 9.4, 10.93], [4.04, 6.08, 6.46], [2.35, 11.03, 2.48], [7.85, 2.87, 1.94], [6.11, 7.73, 9.82], [5.66, 6.83, 4.42], [8.74, 10.12, 3.3], [1.44, 5.87, 1.76], [10.14, 7.97, 1.62], [10.88, 10.6, 2.22], [3.65, 1.02, 8.75], [8.34, 5.43, 5.2], [7.21, 5.43, 8.15], [2.59, 8.93, 5.46], [9.93, 6.69, 7.16], [1.78, 2.92, 10.34], [2.2, 10.37, 9.4], [5.5, 10.26, 8.38], [2.12, 1.18, 5.0], [7.28, 11.15, 6.72], [0.55, 9.41, 7.49], [8.93, 5.05, 1.83], [9.34, 2.26, 11.23], [1.07, 0.28, 0.01], [4.62, 1.28, 6.2], [4.86, 8.67, 6.55], [7.1, 1.05, 3.94], [5.41, 10.74, 2.06], [11.14, 2.55, 6.13], [8.73, 9.22, 6.09], [1.47, 8.79, 0.16], [3.76, 7.29, 0.97], [8.51, 0.75, 9.11], [1.1, 8.58, 2.74], [10.81, 7.57, 4.75], [6.32, 0.23, 10.85], [7.16, 7.38, 6.53], [7.17, 4.82, 11.12], [2.62, 3.49, 1.65], [2.28, 3.17, 7.24], [2.74, 6.49, 4.04], [6.45, 9.69, 4.87], [11.32, 10.0, 4.74], [3.64, 0.94, 0.07], [10.71, 9.78, 9.88], [5.51, 2.89, 1.03], [1.18, 6.88, 6.76], [7.07, 6.58, 1.59], [4.99, 5.07, 2.01], [2.06, 5.55, 10.57], [0.2, 7.18, 9.18], [9.59, 2.89, 3.69]], "Si": [[8.81, 2.21, 9.71], [0.02, 6.37, 7.79]]}}, "density": {"method": "The volume that VASP's r²SCAN+rVV10 gave after the learned potential's quench.", "known_error": "It was 4% from the measured density (root mean square) in 45 oxide glasses and dense films.", "g_per_cm3": 5.3}, "thermal_conductivity": {"method": "Calculated by the harmonic theory of Allen and Feldman, in r²SCAN+rVV10 without spin, by our plane-wave PAW DFT code. That relaxed the cell's atoms again at its volume, to 0.003 eV/Å, and found its force constants by perturbation theory, at 500 eV and Γ. They were interpolated to 4×4×4 wavevectors, with the long-ranged forces of the Born charges. A mode's diffusivity sums its couplings to the others by the heat flux, and we gave that sum's delta function a Gaussian's standard deviation of 1 meV, which is four spacings of the lower half of the modes. The modes have Bose–Einstein statistics, and the structure is frozen at every temperature. Anharmonicity, the long free paths of sound waves, any electrons' heat and a film's interfaces are left out.", "known_error": "It usually reads low, and it failed its check on films. For about 55 bulk oxide glasses at room temperature, it gave a median 0.8 of the measured value, and 0.65 to 1.1 for eight in ten. About a quarter of those were measured as diffusivities, which we multiplied by our own heat capacities. For 19 oxide and nitride films the median was 0.8 too, but that range was 0.5 to 1.6, and it predicted the changes between one laboratory's films no better than assuming none. In–Zn and In–Ga–Zn oxides read 0.45 to 0.75, and no oxide of Hf or Zr could be checked. Other temperatures are nearly unchecked, and the cold values can be much lower still, as Si₃N₄'s was at 100 K.", "cautions": ["Some of these results are doubtful; see the notes after them."], "at_300_k_w_per_m_k": 0.674, "along_x_y_and_z_at_300_k_w_per_m_k": [0.67, 0.647, 0.705], "by_temperature_w_per_m_k": {"100 K": 0.364, "150 K": 0.485, "200 K": 0.57, "250 K": 0.63, "300 K": 0.674, "400 K": 0.73, "500 K": 0.762, "600 K": 0.782}, "notes_on_the_results": {"cautions": ["In this cell, some interpolated modes away from Γ are imaginary, and are left out."]}}, "dielectric_response": {"method": "Perturbation theory in r²SCAN+rVV10 by our DFT code, on a shifted 2×2×2 mesh, with the ions' part from the harmonic modes at Γ. One soft mode can dominate that part in a cell.", "known_error": "These weren't themselves checked against measurements. In 356 oxide cells both constants were a median 2% above those of a method in VASP, whose static constant erred by about 25% against measured oxides. That one was 1.6 to 1.8 times too high for five of nine films with much La or Zr, and only 0.4 to 0.6 of the four highest measured constants, those of Nb₂O₅, SrTa₂O₆, LaLuO₃ and a bismuth borate.", "electronic_dielectric_constant": 4.48, "static_dielectric_constant": 24.0, "mean_born_charges_e": {"Bi": 4.38, "La": 4.53, "Nb": 5.73, "O": -2.41, "Si": 4.19}}, "run_times": ["r²SCAN+rVV10 relaxation, perturbation theory with a field and Allen–Feldman sums in our DFT code (102 atoms): 781 s on 16 vCPUs (AMD EPYC)."]}